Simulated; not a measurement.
{"formula": "Bi2CuMnO6", "space_group": "C2/m", "property": "magnetic ground state among collinear orders", "method": {"name": "r²SCAN+U (U = 3 eV on Cu and 1.7 eV on Mn)", "program": "dft", "known_error": "On oxides and halides with a U in our tests, it told rightly whether a magnet has a net moment or is an antiferromagnet in 158 of 184, missed measured ordered moments by 0.3 μB on average, and gave an order to 10 of 11 that really have none. Its competing phases and elements may have used one too. Put on one zero, their energies agreed within 0.13 meV per atom in nine of ten, but about one magnetic run in fifty ended in another state."}, "notes": ["The moments are spins alone, and a site's is that within a sphere whose radius is about 0.4 of its atom's shortest bond.", "A label such as O2 counts that element's sites, in the structure's order.", "The values with spin–orbit coupling rest on a further run, with no atom moved and the spins started along c. All the others leave it out.", "In our tests on ten oxides and oxychlorides of divalent Cu, the gap in r²SCAN with a U missed measured ones by 0.4 eV on average, and was from 1.0 too narrow to 0.4 too wide.", "Where Cu is beyond divalent, the gap and the moments can be false: r²SCAN with a U gave both to LaCuO₃, whose films are paramagnetic metals (Wang et al., arXiv:2504.07369, 2025)."], "caution": "Some of these results are doubtful; see the notes after them.", "structure": {"cell": {"a": 9.879, "b": 5.294, "c": 5.118, "beta": 114.85}, "sites": [["Bi", "4i", 0.2485, 0, 0.7277], ["Cu", "2a", 0, 0, 0], ["Mn", "2d", 0, 0.5, 0.5], ["O", "4i", 0.3056, 0, 0.2037], ["O", "8j", 0.0709, 0.2546, 0.3074]], "relaxed_in": "r²SCAN+U (U = 3 eV on Cu and 1.7 eV on Mn)", "starting_structure": "a calculated one from the Alexandria database"}, "values": {"magnetic_order": "antiferromagnetic", "kind_of_order_is_decided_in_this_method": true, "net_moment_μB_per_formula_unit": 0.0, "site_moments_μB": {"Cu": [0.65, -0.65], "Mn": [2.6, -2.6], "O2": [0.08, -0.08, 0.04, -0.04]}, "with_spin_orbit": {"sizes_of_spin_moments_μB": {"Cu": 0.65, "Mn": 2.6}}, "without_it_on_the_same_k_points": {"sizes_of_spin_moments_μB": {"Cu": 0.65, "Mn": 2.6}}, "list_of_orders": [{"order": "the ground state's order (spins opposed in half of the Cu–Mn pairs at 3.68 Å, half at 4.51 Å and none of the Cu–Cu pairs at 5.60 Å)", "energy_meV_per_magnetic_atom": -2.0}, {"order": "spins opposed in none of the Cu–Mn pairs at 3.68 Å, all at 4.51 Å and all of the Cu–Cu pairs at 5.60 Å", "energy_meV_per_magnetic_atom": -0.5}, {"order": "parallel spins", "energy_meV_per_magnetic_atom": 0}, {"order": "Cu opposed to Mn (spins opposed in all of the Cu–Mn pairs at 3.68 Å, all at 4.51 Å and none of the Cu–Cu pairs at 5.60 Å)", "energy_meV_per_magnetic_atom": 0.9}]}, "ground_state": {"method": "r²SCAN+U", "program": "dft", "energy_above_hull_meV_per_atom": 74}, "notes_on_the_results": {"notes": ["By their coarse meshes of k-points, the list's energies can be several meV off.", "Spins are opposed in half of the Cu–Mn pairs at 3.68 Å and in half at 4.51 Å. The spins form (001) layers 2.3 Å apart, two up and two down. The pairs that O bridges at over 140° are Cu–O–Mn at 3.68 Å (142°), half opposed.", "This is the lowest state found from 20 collinear starts. The list's distances and energies, per Cu or Mn atom, are from rougher runs with fewer k-points, on one structure close to the final one. With the two compared states relaxed and with the full k-points, this state lies 1.5 meV per Cu or Mn atom below parallel spins. The list leaves out further states, from +0.3 up.", "The electrons with a U may settle in several states, and this is the lowest that a search found in this cell."]}}